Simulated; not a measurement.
{"formula": "NiAuSn2", "space_group": "P-3m1", "property": "Mössbauer parameters", "of": {"nucleus": "119Sn"}, "method": {"name": "r²SCAN", "program": "dft", "known_error": "In our tests its isomer shifts missed 27 measured ones by 0.12 mm/s on average, and its splittings were typically a quarter off, and too large for tin(II)."}, "notes": ["The parameters are for atoms at rest. Velocities are for the γ ray of 23.87 keV. The splitting has the sign of eQVzz, for the excited level's tabulated quadrupole moment Q of −132 mb (Stone, IAEA, INDC(NDS)-0833, 2021).", "The isomer shift is against CaSnO₃ or SnO₂, from the density at the nucleus by a straight line that is fitted to the measured shifts of 27 sites. How well it ranks similar crystals hasn't been tested.", "Spin–orbit coupling is left out, which can move the gradients at and beside Au and Sn. In our tests it moved some heavy elements' by next to nothing, and Bi's in Bi₂Se₃ by over half."], "structure": {"cell": {"a": 4.126, "c": 5.298}, "sites": [["Ni", "1a", 0, 0, 0], ["Au", "1b", 0, 0, 0.5], ["Sn", "2d", "1/3", "2/3", 0.21]], "relaxed_in": "r²SCAN", "starting_structure": "a calculated one from the Materials Project"}, "values": {"sites": {"Sn": {"isomer_shift_mm_per_s": 1.91, "quadrupole_splitting_mm_per_s": -0.62, "Vzz_1e21_V_per_m2": 7.45, "asymmetry": 0, "Vzz_axis": "along c"}}}, "ground_state": {"method": "r²SCAN", "program": "dft", "energy_above_hull_meV_per_atom": 0, "magnetic_order": "none"}, "notes_on_the_results": {"notes": ["By Löwdin's projections, Sn's valence shell holds 1.56 s and 2.76 p electrons, of which the p orbital along the axis of Vzz holds 0.87 electrons, and the two across it 0.94 each on average. These counts move charge from anions to cations, so they compare only between sites with like neighbours, and to about 0.03 electron. In our tests an imbalance of under 0.2 electron followed the gradient poorly. In a few test crystals an s electron was worth about +3.6 mm/s of shift, and a p electron −0.4."]}, "run_times": {"this_property": ["r²SCAN single point with electric field gradients, 2 runs (4 atoms): 10 s (6,174 k-points) and 26 s (13,122 k-points) on 16 vCPUs (AMD EPYC).", "r²SCAN single point (4 atoms, 3,328 k-points): 27 s on 4 vCPUs (AMD EPYC).", "Together these used 11 vCPU-minutes."]}}